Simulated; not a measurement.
{"formula": "YNi3Ga4", "space_group": "P4/mmm", "property": "electric field gradients and quadrupole couplings", "method": {"name": "r²SCAN", "program": "our DFT code", "known_error": "In our tests on 74 crystals, 83 quadrupole couplings of various elements lay typically 10% from the measured ones, and within 25% four times in five, though small ones can be far off."}, "notes": ["The gradients are for atoms at rest. Vzz is the tensor's principal value of largest size. A coupling is the size of eQVzz/h, for the isotope's tabulated quadrupole moment Q (Stone, IAEA, INDC(NDS)-0833, 2021). A site's number counts its element's sites in the structure's order."], "caution": "Some of these results are doubtful; see the notes after them.", "structure": {"cell": {"a": 3.996, "c": 7.795}, "sites": [["Y", "1a", 0, 0, 0], ["Ni", "1b", 0, 0, 0.5], ["Ni", "2h", 0.5, 0.5, 0.1474], ["Ga", "4i", 0, 0.5, 0.3228]], "relaxed_in": "r²SCAN", "starting_structure": "a calculated one from the Alexandria database"}, "values": {"sites": {"Y": {"Vzz_1e21_V_per_m2": 8.43, "asymmetry": 0.0}, "Ni1": {"Vzz_1e21_V_per_m2": 1.14, "asymmetry": 0.0, "isotope": "61Ni", "quadrupole_coupling_size_MHz": 4.48, "highest_NQR_line_MHz": 2.24}, "Ni2": {"Vzz_1e21_V_per_m2": -1.39, "asymmetry": 0.0, "isotope": "61Ni", "quadrupole_coupling_size_MHz": 5.44, "highest_NQR_line_MHz": 2.72}, "Ga": {"Vzz_1e21_V_per_m2": -1.69, "asymmetry": 0.93, "Vzz_axis": "along c", "isotope": "69Ga", "quadrupole_coupling_size_MHz": 6.98, "highest_NQR_line_MHz": 3.96}}}, "ground_state": {"method": "r²SCAN", "program": "our DFT code", "energy_above_hull_meV_per_atom": 96, "magnetic_order": "none"}, "notes_on_the_results": {"notes": ["By Löwdin's projections, Ga's p orbital along the axis of Vzz holds 0.83 electrons, and the two across it 0.74 each on average. These counts move charge from anions to cations, so they compare only between sites with like neighbours, and to about 0.03 electron. In our tests an imbalance of under 0.2 electron followed the gradient poorly.", "The gradient at Ni1 and Ni2 is less sure than the known error says. In our repeats of gradients over 0.3 × 10²¹ V/m² that passed our other checks, our DFT code's and VASP's sizes differed by over a quarter at 17 of 48 sites of Ni and 12 of 44 of Ir, against 4% of all others.", "At Y, Ni1 and Ni2, a coarser mesh of k-points may change the gradient by up to a quarter, or by 0.04 × 10²¹ V/m² where it is small.", "Where the asymmetry is near 1, Vzz's sign and axis say little."]}, "run_times": {"this_property": ["Our DFT code, r²SCAN single point with electric field gradients (8 atoms, 3,150 k-points): 23 s on 16 vCPUs (Intel Xeon).", "Our DFT code, r²SCAN single point with electric field gradients (8 atoms, 1,452 k-points): 37 s on 4 vCPUs (Intel Xeon).", "Our DFT code, r²SCAN single point (8 atoms, 810 k-points): 42 s on 4 vCPUs (Intel Xeon).", "Together these used 11 vCPU-minutes."]}}